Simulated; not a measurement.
{"formula": "NaMo2(PO4)3", "space_group": "C2", "property": "infrared spectrum", "method": {"name": "r²SCAN+U (U = 2.7 eV on Mo), from the harmonic vibrations at Γ and the Born charges, with those charges from Berry phases, and with the electronic permittivity in HSE06", "program": "dft", "known_error": "In our tests of r²SCAN on 200 measured infrared and Raman lines of 41 crystals, half of the frequencies were within 1.6% and nine in ten within 7%, soft ones worst, but no intensity was compared with a measurement; none of those tests was on a magnet."}, "notes": ["In our tests HSE06's electronic permittivity was 5% below the measured one in MnO, and 7 to 25% below PBEsol+U's in four oxides.", "By symmetry, the optical modes are 52A + 53B, seen in both Raman and infrared spectra.", "Only a few kinds of bond are examined in naming a mode's motion, so it may also stretch others.", "The lines are at their harmonic, transverse frequencies. Stability away from Γ wasn't calculated. Intensities are areas, averaged over directions and for a mole of the formula as it's written. A relative one has the largest as 100. Brackets give the direction of the field that is absorbed. Only the main shares of the kinetic energy are given.", "The remaining notes are on the crystal's structure and ground state.", "The gap in r²SCAN+U may be too narrow, but a U on Mo or W can also open a gap in a crystal that is really a metal.", "r²SCAN+U can choose the wrong magnetic order, or give one to a crystal that really has none.", "With a U, an order of the d orbitals can distort a crystal far more than it really does."], "caution": "Some of these results are doubtful; see the notes after them.", "structure": {"cell": {"a": 15.146, "b": 8.654, "c": 8.919, "beta": 124.48}, "sites": [["Na", "4c", 0.2475, 0, 0.2507], ["Mo", "4c", 0.1058, 0.4968, 0.318], ["Mo", "4c", 0.1056, 0.9974, 0.8186], ["P", "2a", 0, 0.2067, 0], ["P", "2b", 0, 0.2889, 0.5], ["P", "4c", 0.1437, 0.8529, 0.4968], ["P", "4c", 0.1454, 0.64, 0.9983], ["O", "4c", 0.0416, 0.9127, 0.3217], ["O", "4c", 0.0475, 0.5766, 0.8246], ["O", "4c", 0.0614, 0.1894, 0.6719], ["O", "4c", 0.0631, 0.305, 0.174], ["O", "4c", 0.0834, 0.1078, 0.0003], ["O", "4c", 0.0828, 0.3891, 0.4982], ["O", "4c", 0.1459, 0.8828, 0.6662], ["O", "4c", 0.1481, 0.5986, 0.1674], ["O", "4c", 0.1523, 0.6756, 0.4867], ["O", "4c", 0.1523, 0.8171, 0.9948], ["O", "4c", 0.2372, 0.9266, 0.5029], ["O", "4c", 0.2436, 0.5718, 0.011]], "relaxed_in": "r²SCAN+U (U = 2.7 eV on Mo)", "starting_structure": "a measured one from the Crystallography Open Database"}, "values": {"infrared_active_lines": 105, "strongest_line_cm-1": 971, "its_intensity_km_per_mol": 2322, "total_intensity_km_per_mol": 22611, "highest_polar_longitudinal_frequency_cm-1": 1250, "lines": [{"frequency_cm-1": 64, "symmetry": "B (⊥ b)", "relative_intensity": 0, "raman_active": true, "kinetic_energy": "O 97%", "motion": "turns PO₄ groups"}, {"frequency_cm-1": 64, "symmetry": "A (∥ b)", "relative_intensity": 0, "raman_active": true, "kinetic_energy": "O 76%, Mo 21%", "motion": "turns PO₄ groups"}, {"frequency_cm-1": 69, "symmetry": "B (⊥ b)", "relative_intensity": 0, "raman_active": true, "kinetic_energy": "O 78%, Mo 19%", "motion": "turns PO₄ groups"}, {"frequency_cm-1": 101, "symmetry": "A (∥ b)", "relative_intensity": 0, "raman_active": true, "kinetic_energy": "O 65%, Na 20%"}, {"frequency_cm-1": 107, "symmetry": "B (⊥ b)", "relative_intensity": 0, "raman_active": true, "kinetic_energy": "Na 56%, O 34%"}, {"frequency_cm-1": 108, "symmetry": "A (∥ b)", "relative_intensity": 0, "raman_active": true, "kinetic_energy": "Na 80%"}, {"frequency_cm-1": 114, "symmetry": "B (⊥ b)", "relative_intensity": 0, "raman_active": true, "kinetic_energy": "Na 50%, O 37%"}, {"frequency_cm-1": 116, "symmetry": "B (⊥ b)", "relative_intensity": 0, "raman_active": true, "kinetic_energy": "Na 74%, O 21%"}, {"frequency_cm-1": 120, "symmetry": "A (∥ b)", "relative_intensity": 0, "raman_active": true, "kinetic_energy": "Na 78%, O 17%"}, {"frequency_cm-1": 130, "symmetry": "A (∥ b)", "relative_intensity": 0, "raman_active": true, "kinetic_energy": "O 62%, Mo 21%"}, {"frequency_cm-1": 138, "symmetry": "B (⊥ b)", "relative_intensity": 0, "raman_active": true, "kinetic_energy": "O 80%", "motion": "turns PO₄ groups"}, {"frequency_cm-1": 138, "symmetry": "A (∥ b)", "relative_intensity": 0, "raman_active": true, "kinetic_energy": "O 52%, Mo 42%"}, {"frequency_cm-1": 142, "symmetry": "A (∥ b)", "relative_intensity": 0, "raman_active": true, "kinetic_energy": "O 74%, Mo 15%", "motion": "turns PO₄ groups"}, {"frequency_cm-1": 148, "symmetry": "A (∥ b)", "relative_intensity": 0, "raman_active": true, "kinetic_energy": "O 61%, Mo 24%"}, {"frequency_cm-1": 150, "symmetry": "B (⊥ b)", "relative_intensity": 0, "raman_active": true, "kinetic_energy": "O 66%, Mo 19%, P 15%"}, {"frequency_cm-1": 152, "symmetry": "B (⊥ b)", "relative_intensity": 0, "raman_active": true, "kinetic_energy": "O 56%, Mo 22%, P 19%"}, {"frequency_cm-1": 157, "symmetry": "B (⊥ b)", "relative_intensity": 0, "raman_active": true, "kinetic_energy": "O 80%", "motion": "turns PO₄ groups"}, {"frequency_cm-1": 159, "symmetry": "A (∥ b)", "relative_intensity": 1, "raman_active": true, "kinetic_energy": "O 57%, Mo 25%"}, {"frequency_cm-1": 162, "symmetry": "B (⊥ b)", "relative_intensity": 0, "raman_active": true, "kinetic_energy": "O 50%, Mo 36%"}, {"frequency_cm-1": 170, "symmetry": "B (⊥ b)", "relative_intensity": 0, "raman_active": true, "kinetic_energy": "O 73%, P 21%", "motion": "shifts PO₄ groups"}, {"frequency_cm-1": 170, "symmetry": "A (∥ b)", "relative_intensity": 0, "raman_active": true, "kinetic_energy": "O 50%, Mo 28%, P 21%", "motion": "shifts PO₄ groups"}, {"frequency_cm-1": 177, "symmetry": "B (⊥ b)", "relative_intensity": 0, "raman_active": true, "kinetic_energy": "O 69%, Mo 17%"}, {"frequency_cm-1": 182, "symmetry": "B (⊥ b)", "relative_intensity": 0, "raman_active": true, "kinetic_energy": "O 66%, P 19%"}, {"frequency_cm-1": 192, "symmetry": "A (∥ b)", "relative_intensity": 0, "raman_active": true, "kinetic_energy": "O 69%, P 16%"}, {"frequency_cm-1": 203, "symmetry": "B (⊥ b)", "relative_intensity": 3, "raman_active": true, "kinetic_energy": "O 80%", "motion": "turns PO₄ groups"}, {"frequency_cm-1": 205, "symmetry": "A (∥ b)", "relative_intensity": 0, "raman_active": true, "kinetic_energy": "O 76%"}, {"frequency_cm-1": 207, "symmetry": "B (⊥ b)", "relative_intensity": 1, "raman_active": true, "kinetic_energy": "O 76%, P 16%", "motion": "shifts PO₄ groups"}, {"frequency_cm-1": 210, "symmetry": "B (⊥ b)", "relative_intensity": 0, "raman_active": true, "kinetic_energy": "O 89%", "motion": "turns PO₄ groups"}, {"frequency_cm-1": 215, "symmetry": "A (∥ b)", "relative_intensity": 0, "raman_active": true, "kinetic_energy": "O 76%"}, {"frequency_cm-1": 221, "symmetry": "A (∥ b)", "relative_intensity": 0, "raman_active": true, "kinetic_energy": "O 46%, Na 44%"}, {"frequency_cm-1": 223, "symmetry": "B (⊥ b)", "relative_intensity": 6, "raman_active": true, "kinetic_energy": "O 54%, Na 31%"}, {"frequency_cm-1": 235, "symmetry": "B (⊥ b)", "relative_intensity": 2, "raman_active": true, "kinetic_energy": "O 67%, Mo 24%"}, {"frequency_cm-1": 235, "symmetry": "A (∥ b)", "relative_intensity": 4, "raman_active": true, "kinetic_energy": "O 76%, Mo 18%"}, {"frequency_cm-1": 241, "symmetry": "B (⊥ b)", "relative_intensity": 2, "raman_active": true, "kinetic_energy": "Mo 42%, O 39%, Na 18%"}, {"frequency_cm-1": 247, "symmetry": "A (∥ b)", "relative_intensity": 1, "raman_active": true, "kinetic_energy": "O 91%", "motion": "turns PO₄ groups"}, {"frequency_cm-1": 248, "symmetry": "B (⊥ b)", "relative_intensity": 0, "raman_active": true, "kinetic_energy": "O 49%, Na 36%"}, {"frequency_cm-1": 253, "symmetry": "A (∥ b)", "relative_intensity": 1, "raman_active": true, "kinetic_energy": "O 54%, Mo 39%"}, {"frequency_cm-1": 265, "symmetry": "A (∥ b)", "relative_intensity": 0, "raman_active": true, "kinetic_energy": "O 53%, Na 25%"}, {"frequency_cm-1": 267, "symmetry": "B (⊥ b)", "relative_intensity": 2, "raman_active": true, "kinetic_energy": "O 57%, Mo 34%"}, {"frequency_cm-1": 295, "symmetry": "B (⊥ b)", "relative_intensity": 0, "raman_active": true, "kinetic_energy": "O 50%, Mo 42%"}, {"frequency_cm-1": 300, "symmetry": "A (∥ b)", "relative_intensity": 3, "raman_active": true, "kinetic_energy": "O 54%, Mo 39%"}, {"frequency_cm-1": 302, "symmetry": "A (∥ b)", "relative_intensity": 1, "raman_active": true, "kinetic_energy": "O 66%, Mo 28%"}, {"frequency_cm-1": 308, "symmetry": "B (⊥ b)", "relative_intensity": 1, "raman_active": true, "kinetic_energy": "O 80%, Mo 15%"}, {"frequency_cm-1": 312, "symmetry": "A (∥ b)", "relative_intensity": 0, "raman_active": true, "kinetic_energy": "O 60%, Mo 27%"}, {"frequency_cm-1": 317, "symmetry": "A (∥ b)", "relative_intensity": 0, "raman_active": true, "kinetic_energy": "O 60%, Mo 28%"}, {"frequency_cm-1": 329, "symmetry": "A (∥ b)", "relative_intensity": 43, "raman_active": true, "kinetic_energy": "O 68%, Mo 29%"}, {"frequency_cm-1": 331, "symmetry": "B (⊥ b)", "relative_intensity": 36, "raman_active": true, "kinetic_energy": "O 64%, Mo 30%"}, {"frequency_cm-1": 346, "symmetry": "B (⊥ b)", "relative_intensity": 13, "raman_active": true, "kinetic_energy": "O 73%, Mo 23%"}, {"frequency_cm-1": 351, "symmetry": "A (∥ b)", "relative_intensity": 0, "raman_active": true, "kinetic_energy": "O 72%, Mo 23%"}, {"frequency_cm-1": 365, "symmetry": "B (⊥ b)", "relative_intensity": 47, "raman_active": true, "kinetic_energy": "O 65%, Mo 31%"}, {"frequency_cm-1": 376, "symmetry": "B (⊥ b)", "relative_intensity": 1, "raman_active": true, "kinetic_energy": "O 81%, P 17%"}, {"frequency_cm-1": 378, "symmetry": "A (∥ b)", "relative_intensity": 22, "raman_active": true, "kinetic_energy": "O 93%", "motion": "bends PO₄ groups"}, {"frequency_cm-1": 384, "symmetry": "B (⊥ b)", "relative_intensity": 23, "raman_active": true, "kinetic_energy": "O 91%", "motion": "bends PO₄ groups"}, {"frequency_cm-1": 412, "symmetry": "A (∥ b)", "relative_intensity": 0, "raman_active": true, "kinetic_energy": "O 93%", "motion": "bends PO₄ groups"}, {"frequency_cm-1": 415, "symmetry": "A (∥ b)", "relative_intensity": 0, "raman_active": true, "kinetic_energy": "O 95%", "motion": "bends PO₄ groups"}, {"frequency_cm-1": 419, "symmetry": "B (⊥ b)", "relative_intensity": 0, "raman_active": true, "kinetic_energy": "O 94%", "motion": "bends PO₄ groups"}, {"frequency_cm-1": 419, "symmetry": "A (∥ b)", "relative_intensity": 0, "raman_active": true, "kinetic_energy": "O 95%", "motion": "bends PO₄ groups"}, {"frequency_cm-1": 422, "symmetry": "B (⊥ b)", "relative_intensity": 0, "raman_active": true, "kinetic_energy": "O 95%", "motion": "bends PO₄ groups"}, {"frequency_cm-1": 423, "symmetry": "A (∥ b)", "relative_intensity": 0, "raman_active": true, "kinetic_energy": "O 95%", "motion": "bends PO₄ groups"}, {"frequency_cm-1": 436, "symmetry": "B (⊥ b)", "relative_intensity": 0, "raman_active": true, "kinetic_energy": "O 93%", "motion": "bends PO₄ groups"}, {"frequency_cm-1": 437, "symmetry": "A (∥ b)", "relative_intensity": 0, "raman_active": true, "kinetic_energy": "O 95%", "motion": "bends PO₄ groups"}, {"frequency_cm-1": 445, "symmetry": "A (∥ b)", "relative_intensity": 0, "raman_active": true, "kinetic_energy": "O 93%", "motion": "bends PO₄ groups"}, {"frequency_cm-1": 466, "symmetry": "A (∥ b)", "relative_intensity": 0, "raman_active": true, "kinetic_energy": "O 85%", "motion": "bends PO₄ groups"}, {"frequency_cm-1": 528, "symmetry": "A (∥ b)", "relative_intensity": 0, "raman_active": true, "kinetic_energy": "O 56%, P 42%", "motion": "bends PO₄ groups"}, {"frequency_cm-1": 534, "symmetry": "B (⊥ b)", "relative_intensity": 0, "raman_active": true, "kinetic_energy": "O 52%, P 44%", "motion": "bends PO₄ groups"}, {"frequency_cm-1": 536, "symmetry": "A (∥ b)", "relative_intensity": 0, "raman_active": true, "kinetic_energy": "O 59%, P 41%", "motion": "bends PO₄ groups"}, {"frequency_cm-1": 540, "symmetry": "B (⊥ b)", "relative_intensity": 0, "raman_active": true, "kinetic_energy": "O 58%, P 42%", "motion": "bends PO₄ groups"}, {"frequency_cm-1": 544, "symmetry": "B (⊥ b)", "relative_intensity": 0, "raman_active": true, "kinetic_energy": "O 51%, P 41%", "motion": "bends PO₄ groups"}, {"frequency_cm-1": 548, "symmetry": "B (⊥ b)", "relative_intensity": 0, "raman_active": true, "kinetic_energy": "O 58%, P 42%", "motion": "bends PO₄ groups"}, {"frequency_cm-1": 551, "symmetry": "A (∥ b)", "relative_intensity": 0, "raman_active": true, "kinetic_energy": "O 57%, P 37%", "motion": "bends PO₄ groups"}, {"frequency_cm-1": 562, "symmetry": "A (∥ b)", "relative_intensity": 0, "raman_active": true, "kinetic_energy": "O 60%, P 35%", "motion": "bends PO₄ groups"}, {"frequency_cm-1": 562, "symmetry": "B (⊥ b)", "relative_intensity": 0, "raman_active": true, "kinetic_energy": "O 58%, P 37%", "motion": "bends PO₄ groups"}, {"frequency_cm-1": 568, "symmetry": "A (∥ b)", "relative_intensity": 0, "raman_active": true, "kinetic_energy": "O 58%, P 36%", "motion": "bends PO₄ groups"}, {"frequency_cm-1": 573, "symmetry": "B (⊥ b)", "relative_intensity": 0, "raman_active": true, "kinetic_energy": "O 62%, P 30%", "motion": "bends PO₄ groups"}, {"frequency_cm-1": 579, "symmetry": "A (∥ b)", "relative_intensity": 0, "raman_active": true, "kinetic_energy": "O 60%, P 30%", "motion": "bends PO₄ groups"}, {"frequency_cm-1": 631, "symmetry": "B (⊥ b)", "relative_intensity": 19, "raman_active": true, "kinetic_energy": "O 60%, P 40%", "motion": "bends PO₄ groups"}, {"frequency_cm-1": 638, "symmetry": "A (∥ b)", "relative_intensity": 0, "raman_active": true, "kinetic_energy": "O 63%, P 34%", "motion": "bends PO₄ groups"}, {"frequency_cm-1": 644, "symmetry": "B (⊥ b)", "relative_intensity": 1, "raman_active": true, "kinetic_energy": "O 60%, P 36%", "motion": "bends PO₄ groups"}, {"frequency_cm-1": 664, "symmetry": "B (⊥ b)", "relative_intensity": 0, "raman_active": true, "kinetic_energy": "O 61%, P 32%", "motion": "bends PO₄ groups"}, {"frequency_cm-1": 665, "symmetry": "A (∥ b)", "relative_intensity": 0, "raman_active": true, "kinetic_energy": "O 61%, P 33%", "motion": "bends PO₄ groups"}, {"frequency_cm-1": 688, "symmetry": "B (⊥ b)", "relative_intensity": 0, "raman_active": true, "kinetic_energy": "O 64%, P 28%", "motion": "bends PO₄ groups"}, {"frequency_cm-1": 908, "symmetry": "A (∥ b)", "relative_intensity": 0, "raman_active": true, "kinetic_energy": "O 60%, P 40%", "motion": "stretches P–O antisymmetrically"}, {"frequency_cm-1": 923, "symmetry": "B (⊥ b)", "relative_intensity": 4, "raman_active": true, "kinetic_energy": "O 63%, P 37%", "motion": "stretches P–O antisymmetrically"}, {"frequency_cm-1": 958, "symmetry": "A (∥ b)", "relative_intensity": 84, "raman_active": true, "kinetic_energy": "O 62%, P 37%", "motion": "stretches P–O antisymmetrically"}, {"frequency_cm-1": 959, "symmetry": "B (⊥ b)", "relative_intensity": 28, "raman_active": true, "kinetic_energy": "O 64%, P 36%", "motion": "stretches P–O antisymmetrically"}, {"frequency_cm-1": 971, "symmetry": "A (∥ b)", "relative_intensity": 100, "raman_active": true, "kinetic_energy": "O 63%, P 37%", "motion": "stretches P–O antisymmetrically"}, {"frequency_cm-1": 982, "symmetry": "B (⊥ b)", "relative_intensity": 85, "raman_active": true, "kinetic_energy": "O 67%, P 33%", "motion": "stretches P–O antisymmetrically"}, {"frequency_cm-1": 991, "symmetry": "B (⊥ b)", "relative_intensity": 82, "raman_active": true, "kinetic_energy": "O 65%, P 35%", "motion": "stretches P–O antisymmetrically"}, {"frequency_cm-1": 1000, "symmetry": "B (⊥ b)", "relative_intensity": 95, "raman_active": true, "kinetic_energy": "O 64%, P 36%", "motion": "stretches P–O antisymmetrically"}, {"frequency_cm-1": 1000, "symmetry": "A (∥ b)", "relative_intensity": 45, "raman_active": true, "kinetic_energy": "O 63%, P 37%", "motion": "stretches P–O antisymmetrically"}, {"frequency_cm-1": 1011, "symmetry": "A (∥ b)", "relative_intensity": 5, "raman_active": true, "kinetic_energy": "O 67%, P 33%", "motion": "stretches P–O antisymmetrically"}, {"frequency_cm-1": 1023, "symmetry": "A (∥ b)", "relative_intensity": 12, "raman_active": true, "kinetic_energy": "O 67%, P 33%", "motion": "stretches P–O antisymmetrically"}, {"frequency_cm-1": 1025, "symmetry": "B (⊥ b)", "relative_intensity": 19, "raman_active": true, "kinetic_energy": "O 66%, P 34%", "motion": "stretches P–O antisymmetrically"}, {"frequency_cm-1": 1044, "symmetry": "B (⊥ b)", "relative_intensity": 32, "raman_active": true, "kinetic_energy": "O 76%, P 24%", "motion": "stretches P–O"}, {"frequency_cm-1": 1053, "symmetry": "A (∥ b)", "relative_intensity": 6, "raman_active": true, "kinetic_energy": "O 93%", "motion": "stretches P–O"}, {"frequency_cm-1": 1063, "symmetry": "B (⊥ b)", "relative_intensity": 7, "raman_active": true, "kinetic_energy": "O 89%", "motion": "stretches P–O"}, {"frequency_cm-1": 1063, "symmetry": "A (∥ b)", "relative_intensity": 0, "raman_active": true, "kinetic_energy": "O 97%", "motion": "stretches P–O symmetrically"}, {"frequency_cm-1": 1065, "symmetry": "A (∥ b)", "relative_intensity": 9, "raman_active": true, "kinetic_energy": "O 87%", "motion": "stretches P–O"}, {"frequency_cm-1": 1066, "symmetry": "B (⊥ b)", "relative_intensity": 15, "raman_active": true, "kinetic_energy": "O 82%, P 18%", "motion": "stretches P–O"}, {"frequency_cm-1": 1072, "symmetry": "A (∥ b)", "relative_intensity": 4, "raman_active": true, "kinetic_energy": "O 77%, P 22%", "motion": "stretches P–O"}, {"frequency_cm-1": 1083, "symmetry": "B (⊥ b)", "relative_intensity": 60, "raman_active": true, "kinetic_energy": "O 67%, P 33%", "motion": "stretches P–O antisymmetrically"}, {"frequency_cm-1": 1088, "symmetry": "A (∥ b)", "relative_intensity": 0, "raman_active": true, "kinetic_energy": "O 92%", "motion": "stretches P–O"}, {"frequency_cm-1": 1198, "symmetry": "B (⊥ b)", "relative_intensity": 29, "raman_active": true, "kinetic_energy": "O 68%, P 32%", "motion": "stretches P–O antisymmetrically"}, {"frequency_cm-1": 1203, "symmetry": "A (∥ b)", "relative_intensity": 0, "raman_active": true, "kinetic_energy": "O 67%, P 33%", "motion": "stretches P–O antisymmetrically"}, {"frequency_cm-1": 1203, "symmetry": "B (⊥ b)", "relative_intensity": 4, "raman_active": true, "kinetic_energy": "O 67%, P 33%", "motion": "stretches P–O antisymmetrically"}]}, "ground_state": {"method": "r²SCAN+U", "program": "dft", "energy_above_hull_meV_per_atom": 0, "magnetic_order": "antiferromagnetic"}, "notes_on_the_results": {"notes": ["The second strongest line, at 1000 cm⁻¹, is 95% as strong as the strongest, so a small error could make them change places.", "The Born charges, as means over directions and each element's atoms, are 1.18 for Na, 5.36 for Mo, 4.54 for P and −2.13 for O. A line's dipole needn't follow from the mean Born charges, since their principal values run from 3.58 to 5.14 for P and from −4.50 to −0.96 for O.", "The remaining notes are on the crystal's structure and ground state.", "The crystal's relaxation began in space group R-3c with 36 atoms in the primitive cell, and didn't keep that symmetry."]}, "run_times": {"this_property": ["r²SCAN+U finite-difference Γ-point phonons with their ground state (72 atoms, 18 k-points, spin-polarised): 1.8 h on 16 vCPUs (Intel Xeon).", "r²SCAN+U single point with Berry-phase polarisation, 109 runs (72 atoms, 48 k-points, spin-polarised): 2.0 to 7.5 min each on 16 vCPUs, summing to 8.6 h.", "HSE06 single point (72 atoms, 4 k-points, spin-polarised): 47 min on 16 vCPUs (Intel Xeon).", "HSE06 DFPT permittivity and Born charges with their ground state (72 atoms, 4 k-points, further k-points of its own for the field's response, spin-polarised): 31 min on 32 vCPUs (Intel Xeon).", "Together these used 195 vCPU-hours."]}}